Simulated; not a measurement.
{"material": "LuNi2Ge2", "structure_type": "space group I4/mmm", "space_group": "I4/mmm (139)", "method": "Plane-wave PAW DFT, on a perfect, fully ordered crystal. r²SCAN, PBEsol and RPBE each relaxed it at 0 K within its space group, and searched its primitive cell for a lower electronic or magnetic state. Each keeps its own lattice. The main method is r²SCAN, whose lattice and moments any further method takes, with no such search. Spin–orbit coupling is left out unless it's named. The linearised Boltzmann equation was solved with harmonic phonons and their couplings from density-functional perturbation theory. It leaves out thermal expansion, anharmonicity, defects, and scattering by other electrons or by spins. A mean resistivity is that of the mean conductivity. A mean free path is the Fermi surface's ρλ over the resistivity, unless it's weighted by the current.", "lab_check": "This method missed its lab check. At room temperature the main method differed from the measured phonon-limited resistivities of 10 compounds by a factor of 1.6 on average (7 too low). Studies of one compound can differ by 70%. It differed from 16 less certain values, most of which include defects' resistance, by a factor of 1.9 on average (15 too low).", "conventional_cell_by_method": {"r²SCAN": {"a_A": 3.9826, "c_A": 9.7161}, "PBEsol": {"a_A": 3.9609, "c_A": 9.6825}, "RPBE": {"a_A": 4.0657, "c_A": 9.8723}}, "primitive_cell_in_r²SCAN": {"vectors_A": [[-1.9913, 1.9913, 4.858], [1.9913, -1.9913, 4.858], [1.9913, 1.9913, -4.858]], "fractional_sites": [["Lu", 0.0, 0.0, 0.0], ["Ni", 0.75, 0.25, 0.5], ["Ni", 0.25, 0.75, 0.5], ["Ge", 0.3731, 0.3731, 0.0], ["Ge", 0.6269, 0.6269, 0.0]]}, "by_method": {"r²SCAN": {"resistivity_uohm_cm": {"295 K": {"along a": 30.5, "along c": 15.6, "mean": 23.1}, "373 K": {"along a": 38.8, "along c": 19.8, "mean": 29.4}, "673 K": {"along a": 67.5, "along c": 34.5, "mean": 51.2}}, "at_295_K": {"mean_free_path_nm": {"along a": 4.01, "along c": 5.46}, "current_weighted_mean_free_path_nm": {"along a": 5.19, "along c": 6.22}}, "on_the_0_K_Fermi_surface": {"electron_phonon_coupling": 0.484, "transport_coupling": {"along a": 0.579, "along c": 0.492}, "log_mean_phonon_meV": 12.2, "squared_plasma_energy_eV2": {"along a": 20.0, "along c": 34.9}}}, "PBEsol": {"resistivity_uohm_cm": {"295 K": {"along a": 30.4, "along c": 15.5, "mean": 23.0}, "373 K": {"along a": 38.4, "along c": 19.6, "mean": 29.1}, "673 K": {"along a": 66.4, "along c": 33.8, "mean": 50.2}}, "at_295_K": {"mean_free_path_nm": {"along a": 3.98, "along c": 5.25}, "current_weighted_mean_free_path_nm": {"along a": 5.1, "along c": 5.97}}, "on_the_0_K_Fermi_surface": {"electron_phonon_coupling": 0.479, "transport_coupling": {"along a": 0.563, "along c": 0.506}, "log_mean_phonon_meV": 12.0, "squared_plasma_energy_eV2": {"along a": 19.3, "along c": 34.8}}}, "RPBE": {"resistivity_uohm_cm": {"295 K": {"along a": 33.4, "along c": 16.9, "mean": 25.2}, "373 K": {"along a": 42.4, "along c": 21.5, "mean": 32.0}, "673 K": {"along a": 73.7, "along c": 37.4, "mean": 55.6}}, "at_295_K": {"mean_free_path_nm": {"along a": 3.8, "along c": 5.2}, "current_weighted_mean_free_path_nm": {"along a": 4.83, "along c": 5.82}}, "on_the_0_K_Fermi_surface": {"electron_phonon_coupling": 0.465, "transport_coupling": {"along a": 0.553, "along c": 0.474}, "log_mean_phonon_meV": 11.1, "squared_plasma_energy_eV2": {"along a": 18.0, "along c": 31.7}}}, "r²SCAN with spin–orbit coupling": {"resistivity_uohm_cm": {"295 K": {"along a": 30.9, "along c": 16.0, "mean": 23.6}, "373 K": {"along a": 39.2, "along c": 20.3, "mean": 29.9}, "673 K": {"along a": 68.3, "along c": 35.3, "mean": 52.1}}, "at_295_K": {"mean_free_path_nm": {"along a": 3.97, "along c": 5.4}, "current_weighted_mean_free_path_nm": {"along a": 5.12, "along c": 6.12}}, "on_the_0_K_Fermi_surface": {"electron_phonon_coupling": 0.483, "transport_coupling": {"along a": 0.576, "along c": 0.492}, "log_mean_phonon_meV": 12.2, "squared_plasma_energy_eV2": {"along a": 19.8, "along c": 34.2}}}}, "mean_resistivity_at_295_K": {"range_across_methods_as_percent_of_their_mean": 9.0, "over_copper's_in_the_same_functional": {"r²SCAN": 14.0, "PBEsol": 14.2, "RPBE": 13.5, "r²SCAN with spin–orbit coupling": 14.2}}, "convergence_in_r²SCAN_at_295_K": {"meshes": {"electrons": [20, 20, 20], "phonons": [4, 4, 4], "scattering": [16, 16, 16]}, "compared_with": "only a scattering mesh of half the divisions", "largest_change_of_the_resistivity_along_an_axis_percent": 0.2}, "run_times": ["r²SCAN relaxation of the crystal, with a search for lower electronic states, in the DFT code (5 atoms): 210 s on 32 vCPUs (AMD EPYC).", "PBEsol relaxation of the crystal, with a search for lower electronic states, in the DFT code (5 atoms): 250 s on 32 vCPUs (AMD EPYC 9755).", "RPBE relaxation of the crystal, with a search for lower electronic states, in the DFT code (5 atoms): 240 s on 32 vCPUs (Intel Xeon).", "r²SCAN phonons and phonon-limited resistivity, in the DFT code, 2 runs (5 atoms): 1,771 to 2,940 s each on 32 vCPUs (AMD EPYC, AMD EPYC 9755).", "PBEsol phonons and phonon-limited resistivity, in the DFT code (5 atoms): 109 s on one H100.", "RPBE phonons and phonon-limited resistivity, in the DFT code (5 atoms): 105 s on one H100.", "r²SCAN with spin–orbit coupling phonons and phonon-limited resistivity, in the DFT code (5 atoms): 30,625 s on 32 vCPUs (Intel Xeon).", "PBEsol phonons and phonon-limited resistivity, in the DFT code (5 atoms): 819 s on 32 vCPUs (AMD EPYC).", "RPBE phonons and phonon-limited resistivity, in the DFT code (5 atoms): 1,336 s on 32 vCPUs (Intel Xeon).", "r²SCAN with spin–orbit coupling phonons and phonon-limited resistivity, in the DFT code (5 atoms): 654 s on one H100."]}